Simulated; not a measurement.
{"formula": "Co7Ni3", "space_group": "Amm2", "property": "orbital make-up of the electronic states", "method": {"name": "r²SCAN, with Löwdin's projections of the states", "program": "our DFT code", "known_error": "In our tests on 61 crystals, our DFT code and VASP agreed within 0.05 eV on a centre and 1 point on a share nine times in ten, but another choice of orbitals often changes a share by 10 to 60% of itself, and typically moves a centre by 0.1 eV, or by 0.3 for an early metal's d and 0.7 for a metal's p."}, "notes": ["Our DFT code projects the states on free atoms' orbitals, made orthogonal by Löwdin's method, and our own script averages over energy, so counts and shares are approximate.", "A shell's centre is the mean energy of the middle 80% of its filled states, over all its element's atoms, and its marks are the means around their 10% and 90% points. Its count includes its share of the bonds, so a formally empty shell has one too.", "Energies are from the Fermi level, and states are counted down to −12 eV. A shell may have gaps between its marks, so its centre is a mean and needn't be a level. Weight in a distant band can pull a mark far out, and the centre too.", "Densities of states are of both spins, and are converged to about 5%, except beside narrow peaks and in dips. Those at the Fermi level are averaged over about 0.1 eV, so beside a steep edge they take in its tail.", "The rest of the states lies in shells that aren't named, such as most elements' outer s, or in no orbital, as between the atoms. Most metals' empty p shells aren't projected on, so their neighbours' counts and shares take in part of that weight.", "The remaining notes are on the crystal's structure and ground state.", "r²SCAN puts the magnetic metals Cr, Fe and Co too low in energy beside many of their compounds, so one that has been made can seem unstable, most of all where that element is among its competing phases.", "r²SCAN can give a metal moments that are too large, or that the real one lacks, and can choose the wrong order."], "structure": {"cell": {"a": 3.536, "b": 3.542, "c": 17.067}, "sites": [["Co", "2a", 0, 0, 0], ["Co", "2a", 0, 0, 0.2009], ["Co", "2a", 0, 0, 0.4008], ["Co", "2a", 0, 0, 0.6006], ["Co", "2b", 0.5, 0, 0.0999], ["Co", "2b", 0.5, 0, 0.3013], ["Co", "2b", 0.5, 0, 0.7013], ["Ni", "2a", 0, 0, 0.8019], ["Ni", "2b", 0.5, 0, 0.4995], ["Ni", "2b", 0.5, 0, 0.9006]], "relaxed_in": "r²SCAN", "starting_structure": "a calculated one from the Alexandria database"}, "values": {"filled_shells": {"Co 3d": {"electrons_per_atom": 7.7, "centre_eV": -2.99, "lower_mark_eV": -5.1, "upper_mark_eV": -1.0}, "Ni 3d": {"electrons_per_atom": 8.8, "centre_eV": -2.41, "lower_mark_eV": -4.5, "upper_mark_eV": -0.9}}, "states_at_the_fermi_level_per_eV_per_atom": 0.74, "mean_states_per_eV_per_atom_in_ranges_from_the_fermi_level": {"−1.5 to 0 eV": 1.17, "−0.3 to 0 eV": 0.77, "0 to 0.3 eV": 0.86, "0 to 1.5 eV": 1.08}, "shares_at_the_fermi_level_percent": {"Co 3d": 64, "Ni 3d": 24, "the rest": 12}, "states_at_the_fermi_level_per_eV_per_atom_of_its_element": {"Co 3d": 0.68, "Ni 3d": 0.59}}, "ground_state": {"method": "r²SCAN", "program": "our DFT code", "energy_above_hull_meV_per_atom": 22, "magnetic_order": "ferromagnetic"}, "notes_on_the_results": {"notes": ["Within 1.5 eV of the Fermi level the density of states, per eV and atom and averaged over about 0.1 eV, is highest (2.57) at the lower end of that range. Within 1.5 eV of the Fermi level it is lowest (0.44) at the upper end of that range."]}, "run_times": {"this_property": ["Our DFT code, r²SCAN single point with density of states (10 atoms, 10×10×10 k-mesh, 19×19×19 k-mesh for the density of states, spin-polarised): 4.6 min on 16 vCPUs (AMD EPYC)."]}}